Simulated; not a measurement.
{"subject": "Diffusion of Mo along the coincidence interface of Ru(0001) with bcc Ta(110)", "series": ["Solutes and the host's own atoms diffusing along the coincidence interface of Ru(0001) with bcc Ta(110), in which the moving element changes", "Diffusion of Mo along interfaces of Ru (hcp), in which the liner or cap changes"], "method": "Plane-wave PAW r²SCAN, at a cutoff of 450 eV, with no spin–orbit coupling, zero-point energy, tunnelling or entropy. The periodic cell has 124 sites and one defect, 8.1 Å from its images. Its size is fixed, as are the atoms at its second interface, 15.1 Å away through the Ru and 9.3 Å on the other side. The perfect crystal's cell has 96 sites, and meshes that are about as dense. A learned potential proposed the defect's forms and the hops between them, some of several atoms at once, from 4.5 Å into the Ru, where heights are negative, to 1.0 Å beyond the interface. The guest wasn't tried on the sites of the Ta or inside that, where it may lie lower. An optimiser of ours then relaxed on r²SCAN's forces the forms that might be lowest, and the forms and saddles of the lowest routes, aiming at 0.03 eV/Å, on 5 k-points and with a Gaussian smearing of 0.25 eV. Those runs had no spin. It passed by those of the host's hops that the potential, corrected by the case's DFT results, put about 0.3 eV or more under their route's top. Hops in which atoms pass from site to site in a ring round the cell were left out. Each relaxed hop was traced from end to end, in steps that move no atom by more than about 1 Å, so a short one may have no points but its ends and its top. No frequencies were calculated. Each energy is a single point on 31 k-points, with a search for lower electronic states, extrapolated from a smearing of 0.15 eV. There the program solves a few k-points and interpolates to the rest, and the search's trials take a coarser mesh. The other methods are such single points on r²SCAN's deciding structures, on 31 k-points, scaled to their own volume of Ru: PBEsol (360 eV, lengths × 0.9954) and RPBE (360 eV, lengths × 1.0116). Lengths, charges and moments are r²SCAN's. A route is a chain of hops that carries Mo on without end, at least partly along the named direction, and its migration barrier is its highest point over that defect's lowest form. A guest and its vacancy or extra atom travel together, within about half the cell's width, so routes on which they part are left out. Each activation energy counts from the lowest state in its own cell, so where the interface binds the mover it can have a higher one than the crystal and still carry more. An activation energy adds the cost of forming that defect from the lowest state of Mo in the same cell, with the host's atoms taken from or given to the perfect crystal.", "known_errors": "In random cases without a gap, a second search, twice as hard and on another potential, changed the easiest direction's value by 0.03 eV on average (2% of the mean value), and by over 0.1 eV in 4 of 32, and the other direction's by 0.02 eV on average (1% of the mean value), and by over 0.1 eV in 3 of 32. In tests, mostly of metals' grain boundaries, a new search in a cell of about twice the area changed the easiest direction's value by 0.15 eV on average (8% of the mean value), and by over 0.1 eV in 7 of 12, and the other direction's by 0.13 eV on average (6% of the mean value), and by over 0.1 eV in 3 of 11. One ordered boundary or interface at 0 K isn't a real one, which is more disordered and has many routes.", "lab_check": "This sort missed its lab check, of activation energies along wires' interfaces. Differences between liners or caps were off by 0.39 eV, or 128% of their measured size. Real liners and caps are often amorphous, and ours are crystals.", "clean_interface": {"method": "r²SCAN", "surface_cells_of_wire_and_partner": [6, 5], "angle_between_their_shortest_lattice_vectors_deg": 19.5, "wire_strain_percent": 0, "partner_principal_strains_percent": [0.2, -1.8], "wire_thickness_A": 15.1, "partner_thickness_A": 9.4, "wire_atoms_in_a_full_layer": 12, "wire_atoms_added_at_the_interface": 0, "wires_outer_layers": [{"atoms": 12, "spacing_from_the_partners_first_layer_A": 2.3}], "pairs_across_the_interface": {"Ru-Ta": {"shortest_A": 2.49, "within_3.79_A": {"pairs_per_nm2": 57.9, "mean_A": 3.06}}}, "work_of_separation_J_m2": 5.22, "work_of_parting_one_layer_within_the_wire_J_m2": 4.83, "found_by": "learned potentials' searches over translations and the number of the wire's atoms, with the lowest forms relaxed in r²SCAN. The orientation and termination were chosen, and the interface was kept sharp."}, "doubts": ["Some of these results are doubtful; see the notes after them."], "in_the_perfect_crystal": [{"defect": "Mo on a site", "searched": {"PET-MAD": {"starts": 5, "forms": 1}, "r²SCAN": {"forms": 1}}, "forms": [{"form": "A", "Mo": {"neighbours_A": {"Ru": [2.65, 2.65, 2.65, 2.65, 2.65, 2.65, 2.72, 2.72, 2.72, 2.72, 2.72, 2.72]}, "next_atom_beyond_those_A": 3.78, "Voronoi_volume_A3": 13.7, "from_the_nearest_Ru_site_A": 0.0, "Bader_charge_e": 0.85}, "over_the_lowest_form_eV": {"r²SCAN": 0.0}}], "lowest_form_over_the_lowest_state_of_Mo_here_eV": {"r²SCAN": 0.0, "PBEsol": 0.0, "RPBE": 0.0}}, {"defect": "Mo in place of Ru, with one Ru vacancy", "searched": {"PET-MAD": {"starts": 40, "forms": 15, "paths": 56}, "r²SCAN": {"forms": 11, "paths": 4, "further_tops_looked_at": 10}}, "forms": [{"form": "A", "Mo": {"neighbours_A": {"Ru": [2.64, 2.65, 2.65, 2.66, 2.67, 2.68, 2.69, 2.71, 2.71, 2.72, 2.73, 2.73]}, "next_atom_beyond_those_A": 3.76, "Voronoi_volume_A3": 13.7, "from_the_nearest_Ru_site_A": 0.03, "Bader_charge_e": 0.86}, "emptiest_Ru_site_before_it_was_emptied": {"neighbours_A": {"Ru": [2.64, 2.64, 2.64, 2.64, 2.64, 2.64, 2.7, 2.7, 2.7, 2.7, 2.7, 2.7]}, "next_atom_beyond_those_A": 3.78, "Voronoi_volume_A3": 13.5}, "nearest_atom_to_that_site_now_A": 2.59, "Mo_to_that_A": 5.02, "over_the_lowest_form_eV": {"r²SCAN": 0.0}}, {"form": "B", "Mo": {"neighbours_A": {"Ru": [2.65, 2.65, 2.65, 2.65, 2.65, 2.65, 2.72, 2.72, 2.72, 2.72, 2.74, 2.74]}, "next_atom_beyond_those_A": 3.77, "Voronoi_volume_A3": 13.7, "from_the_nearest_Ru_site_A": 0.0, "Bader_charge_e": 0.87}, "emptiest_Ru_site_before_it_was_emptied": {"neighbours_A": {"Ru": [2.64, 2.64, 2.64, 2.64, 2.64, 2.64, 2.7, 2.7, 2.7, 2.7, 2.7, 2.7]}, "next_atom_beyond_those_A": 3.78, "Voronoi_volume_A3": 13.5}, "nearest_atom_to_that_site_now_A": 2.61, "Mo_to_that_A": 5.41, "over_the_lowest_form_eV": {"r²SCAN": 0.0}}, {"form": "C", "Mo": {"neighbours_A": {"Ru": [2.62, 2.62, 2.63, 2.63, 2.68, 2.69, 2.69, 2.72, 2.72, 2.78, 2.78]}, "next_atom_beyond_those_A": 3.71, "Voronoi_volume_A3": 14.9, "from_the_nearest_Ru_site_A": 0.09, "Bader_charge_e": 0.83}, "emptiest_Ru_site_before_it_was_emptied": {"neighbours_A": {"Ru": [2.64, 2.64, 2.64, 2.64, 2.64, 2.64, 2.7, 2.7, 2.7, 2.7, 2.7, 2.7]}, "next_atom_beyond_those_A": 3.78, "Voronoi_volume_A3": 13.5}, "nearest_atom_to_that_site_now_A": 2.55, "Mo_to_that_A": 2.55, "over_the_lowest_form_eV": {"r²SCAN": 0.02}}, {"form": "D", "Mo": {"neighbours_A": {"Ru": [2.65, 2.65, 2.65, 2.65, 2.65, 2.65, 2.71, 2.72, 2.72, 2.72, 2.72, 2.76]}, "next_atom_beyond_those_A": 3.77, "Voronoi_volume_A3": 13.7, "from_the_nearest_Ru_site_A": 0.01, "Bader_charge_e": 0.85}, "emptiest_Ru_site_before_it_was_emptied": {"neighbours_A": {"Ru": [2.64, 2.64, 2.64, 2.64, 2.64, 2.64, 2.7, 2.7, 2.7, 2.7, 2.7, 2.7]}, "next_atom_beyond_those_A": 3.78, "Voronoi_volume_A3": 13.5}, "nearest_atom_to_that_site_now_A": 2.6, "Mo_to_that_A": 4.65, "over_the_lowest_form_eV": {"r²SCAN": 0.07}}, {"form": "E", "Mo": {"neighbours_A": {"Ru": [2.65, 2.65, 2.65, 2.65, 2.65, 2.65, 2.72, 2.72, 2.72, 2.72, 2.73, 2.73]}, "next_atom_beyond_those_A": 3.78, "Voronoi_volume_A3": 13.7, "from_the_nearest_Ru_site_A": 0.0, "Bader_charge_e": 0.85}, "emptiest_Ru_site_before_it_was_emptied": {"neighbours_A": {"Ru": [2.64, 2.64, 2.64, 2.64, 2.64, 2.64, 2.7, 2.7, 2.7, 2.7, 2.7, 2.7]}, "next_atom_beyond_those_A": 3.78, "Voronoi_volume_A3": 13.5}, "nearest_atom_to_that_site_now_A": 2.61, "Mo_to_that_A": 6.02, "over_the_lowest_form_eV": {"r²SCAN": 0.08}}], "lowest_form_over_the_lowest_state_of_Mo_here_eV": {"r²SCAN": 2.81, "PBEsol": 3.04, "RPBE": 2.65}, "main_hops": [{"hop": 1, "between_forms": ["C", "C"], "atoms_that_move_A": [["Mo", 2.46]], "Mo_at_the_top": {"neighbours_A": {"Ru": [2.44, 2.45, 2.45, 2.45]}, "next_atom_beyond_those_A": 2.99, "Voronoi_volume_A3": 17.3, "Bader_charge_e": 0.84}, "top_over_its_two_ends_eV": {"r²SCAN": [1.59, 1.59]}, "top_over_the_lowest_form_eV": {"r²SCAN": 1.61}}, {"hop": 2, "between_forms": ["C", "D"], "atoms_that_move_A": [["Ru", 2.67]], "Ru_at_the_top": {"neighbours_A": {"Ru": [2.39, 2.44, 2.44, 2.54, 2.8, 2.81, 2.84, 2.84]}, "next_atom_beyond_those_A": 3.45, "Voronoi_volume_A3": 16.7, "Bader_charge_e": 0.08}, "top_over_its_two_ends_eV": {"r²SCAN": [2.31, 2.27]}, "top_over_the_lowest_form_eV": {"r²SCAN": 2.34}}, {"hop": 3, "between_forms": ["E", "B"], "atoms_that_move_A": [["Ru", 2.58]], "Ru_at_the_top": {"neighbours_A": {"Ru": [2.45, 2.45, 2.45, 2.45]}, "next_atom_beyond_those_A": 2.94, "Voronoi_volume_A3": 17.2, "Bader_charge_e": 0.08}, "top_over_its_two_ends_eV": {"r²SCAN": [2.3, 2.37]}, "top_over_the_lowest_form_eV": {"r²SCAN": 2.37}}, {"hop": 4, "between_forms": ["E", "D"], "atoms_that_move_A": [["Ru", 2.68]], "Ru_at_the_top": {"neighbours_A": {"Ru": [2.39, 2.44, 2.44, 2.55, 2.79, 2.81, 2.81, 2.82]}, "next_atom_beyond_those_A": 3.47, "Voronoi_volume_A3": 16.7, "Bader_charge_e": 0.09}, "top_over_its_two_ends_eV": {"r²SCAN": [2.37, 2.38]}, "top_over_the_lowest_form_eV": {"r²SCAN": 2.45}}], "lowest_route_in_any_direction": {"hops_in_a_repeat": 14, "repeat_A": 4.26, "highest_hop": 4, "migration_barrier_eV": {"r²SCAN": 2.45, "PBEsol": 2.52, "RPBE": 2.25}}}, {"defect": "Mo as an interstitial, or on a site beside an interstitial Ru atom", "not_calculated": "The learned potential put this defect's forms, and any routes that it found, over 1 eV above another's."}], "at_the_interface": [{"defect": "Mo on a site", "searched": {"PET-MAD": {"starts": 28, "forms": 12}, "r²SCAN": {"forms": 7}}, "forms": [{"form": "A", "Mo": {"height_A": -3.27, "neighbours_A": {"Ru": [2.63, 2.64, 2.65, 2.66, 2.66, 2.68, 2.7, 2.7, 2.7, 2.71, 2.73, 2.74]}, "next_atom_beyond_those_A": 3.64, "Voronoi_volume_A3": 13.7, "from_the_nearest_Ru_site_A": 0.02, "Bader_charge_e": 0.86}, "over_the_lowest_form_eV": {"r²SCAN": 0.0}}, {"form": "B", "Mo": {"height_A": -3.29, "neighbours_A": {"Ru": [2.63, 2.63, 2.64, 2.64, 2.66, 2.68, 2.69, 2.7, 2.71, 2.72, 2.73, 2.75]}, "next_atom_beyond_those_A": 3.71, "Voronoi_volume_A3": 13.6, "from_the_nearest_Ru_site_A": 0.01, "Bader_charge_e": 0.85}, "over_the_lowest_form_eV": {"r²SCAN": 0.08}}], "lowest_form_over_the_lowest_state_of_Mo_here_eV": {"r²SCAN": 0.0, "PBEsol": 0.0, "RPBE": 0.0}}, {"defect": "Mo in place of Ru, with one Ru vacancy", "searched": {"PET-MAD": {"starts": 284, "forms": 185, "paths": 846}, "r²SCAN": {"forms": 30, "paths": 21, "further_tops_looked_at": 31}}, "forms": [{"form": "A", "Mo": {"height_A": -3.19, "neighbours_A": {"Ru": [2.62, 2.63, 2.63, 2.67, 2.69, 2.7, 2.7, 2.7, 2.73, 2.74, 2.8]}, "next_atom_beyond_those_A": 3.71, "Voronoi_volume_A3": 15.0, "from_the_nearest_Ru_site_A": 0.17, "Bader_charge_e": 0.83}, "emptiest_Ru_site_before_it_was_emptied": {"height_A": -1.14, "neighbours_A": {"Ta": [2.49], "Ru": [2.62, 2.63, 2.63, 2.65, 2.7, 2.74, 2.74, 2.78, 2.81]}, "next_atom_beyond_those_A": 3.22, "Voronoi_volume_A3": 14.6}, "nearest_atom_to_that_site_now_A": 2.03, "Mo_to_that_A": 2.48, "over_the_lowest_form_eV": {"r²SCAN": 0.0}}, {"form": "B", "Mo": {"height_A": -3.27, "neighbours_A": {"Ru": [2.59, 2.61, 2.61, 2.62, 2.64, 2.64, 2.65, 2.7, 2.73, 2.78, 2.79]}, "next_atom_beyond_those_A": 3.69, "Voronoi_volume_A3": 14.5, "from_the_nearest_Ru_site_A": 0.05, "Bader_charge_e": 0.85}, "emptiest_Ru_site_before_it_was_emptied": {"height_A": -1.14, "neighbours_A": {"Ta": [2.49], "Ru": [2.62, 2.63, 2.63, 2.65, 2.7, 2.74, 2.74, 2.78, 2.81]}, "next_atom_beyond_those_A": 3.22, "Voronoi_volume_A3": 14.6}, "nearest_atom_to_that_site_now_A": 2.04, "Mo_to_that_A": 2.73, "over_the_lowest_form_eV": {"r²SCAN": 0.03}}, {"form": "C", "Mo": {"height_A": -3.27, "neighbours_A": {"Ru": [2.62, 2.64, 2.65, 2.66, 2.68, 2.68, 2.7, 2.71, 2.73, 2.76, 2.85]}, "next_atom_beyond_those_A": 3.58, "Voronoi_volume_A3": 15.1, "from_the_nearest_Ru_site_A": 0.1, "Bader_charge_e": 0.82}, "emptiest_Ru_site_before_it_was_emptied": {"height_A": -3.31, "neighbours_A": {"Ru": [2.6, 2.62, 2.62, 2.63, 2.64, 2.68, 2.69, 2.69, 2.7, 2.73, 2.73, 2.74]}, "next_atom_beyond_those_A": 3.74, "Voronoi_volume_A3": 13.5}, "nearest_atom_to_that_site_now_A": 2.49, "Mo_to_that_A": 2.58, "over_the_lowest_form_eV": {"r²SCAN": 0.68}}, {"form": "D", "Mo": {"height_A": -3.25, "neighbours_A": {"Ru": [2.57, 2.63, 2.64, 2.64, 2.65, 2.67, 2.68, 2.72, 2.72, 2.75, 2.76]}, "next_atom_beyond_those_A": 3.68, "Voronoi_volume_A3": 14.6, "from_the_nearest_Ru_site_A": 0.05, "Bader_charge_e": 0.84}, "emptiest_Ru_site_before_it_was_emptied": {"height_A": -1.14, "neighbours_A": {"Ru": [2.63, 2.63, 2.66, 2.66, 2.68, 2.68, 2.7, 2.78, 2.8], "Ta": [2.67, 2.88, 3.08]}, "next_atom_beyond_those_A": 3.69, "Voronoi_volume_A3": 14.4}, "nearest_atom_to_that_site_now_A": 2.6, "Mo_to_that_A": 2.64, "over_the_lowest_form_eV": {"r²SCAN": 0.8}}, {"form": "E", "Mo": {"height_A": -3.32, "neighbours_A": {"Ru": [2.58, 2.62, 2.63, 2.65, 2.66, 2.67, 2.68, 2.69, 2.76, 2.77, 2.82]}, "next_atom_beyond_those_A": 3.64, "Voronoi_volume_A3": 14.7, "from_the_nearest_Ru_site_A": 0.07, "Bader_charge_e": 0.83}, "emptiest_Ru_site_before_it_was_emptied": {"height_A": -3.3, "neighbours_A": {"Ru": [2.62, 2.62, 2.63, 2.63, 2.65, 2.68, 2.68, 2.68, 2.69, 2.72, 2.72, 2.73]}, "next_atom_beyond_those_A": 3.72, "Voronoi_volume_A3": 13.5}, "nearest_atom_to_that_site_now_A": 2.48, "Mo_to_that_A": 2.6, "over_the_lowest_form_eV": {"r²SCAN": 0.85}}, {"form": "F", "Mo": {"height_A": -1.4, "neighbours_A": {"Ru": [2.41, 2.55, 2.56, 2.67, 2.68, 2.83, 2.84, 2.96], "Ta": [2.81, 3.14, 3.17]}, "next_atom_beyond_those_A": 3.54, "Voronoi_volume_A3": 16.1, "from_the_nearest_Ru_site_A": 0.3, "Bader_charge_e": 0.6}, "emptiest_Ru_site_before_it_was_emptied": {"height_A": -3.31, "neighbours_A": {"Ru": [2.6, 2.62, 2.62, 2.63, 2.64, 2.68, 2.69, 2.69, 2.7, 2.73, 2.73, 2.74]}, "next_atom_beyond_those_A": 3.74, "Voronoi_volume_A3": 13.5}, "nearest_atom_to_that_site_now_A": 2.34, "Mo_to_that_A": 2.34, "over_the_lowest_form_eV": {"r²SCAN": 1.0}}, {"form": "G", "Mo": {"height_A": -1.27, "neighbours_A": {"Ru": [2.54, 2.55, 2.58, 2.65, 2.67, 2.72, 2.8, 2.83], "Ta": [2.76, 2.99, 3.2]}, "next_atom_beyond_those_A": 3.68, "Voronoi_volume_A3": 15.5, "from_the_nearest_Ru_site_A": 0.13, "Bader_charge_e": 0.55}, "emptiest_Ru_site_before_it_was_emptied": {"height_A": -3.29, "neighbours_A": {"Ru": [2.6, 2.61, 2.62, 2.64, 2.68, 2.68, 2.69, 2.69, 2.7, 2.7, 2.72, 2.72]}, "next_atom_beyond_those_A": 3.72, "Voronoi_volume_A3": 13.5}, "nearest_atom_to_that_site_now_A": 2.42, "Mo_to_that_A": 2.57, "over_the_lowest_form_eV": {"r²SCAN": 1.03}}, {"form": "H", "Mo": {"height_A": -1.25, "neighbours_A": {"Ru": [2.54, 2.56, 2.59, 2.61, 2.63, 2.67, 2.82, 2.84, 2.84], "Ta": [2.71, 3.02, 3.12]}, "next_atom_beyond_those_A": 3.69, "Voronoi_volume_A3": 14.3, "from_the_nearest_Ru_site_A": 0.09, "Bader_charge_e": 0.54}, "emptiest_Ru_site_before_it_was_emptied": {"height_A": -1.14, "neighbours_A": {"Ru": [2.62, 2.63, 2.65, 2.65, 2.65, 2.66, 2.68, 2.78, 2.83], "Ta": [2.66, 2.87, 3.11]}, "next_atom_beyond_those_A": 3.72, "Voronoi_volume_A3": 14.3}, "nearest_atom_to_that_site_now_A": 2.56, "Mo_to_that_A": 4.53, "over_the_lowest_form_eV": {"r²SCAN": 1.25}}], "lowest_form_over_the_lowest_state_of_Mo_here_eV": {"r²SCAN": 1.69, "PBEsol": 1.82, "RPBE": 1.61}, "main_hops": [{"hop": 1, "between_forms": ["E", "C"], "atoms_that_move_A": [["Mo", 2.51]], "Mo_at_the_top": {"height_A": -3.14, "neighbours_A": {"Ru": [2.43, 2.51, 2.52, 2.53, 2.71, 2.79, 2.94, 2.96]}, "next_atom_beyond_those_A": 3.2, "Voronoi_volume_A3": 17.0, "Bader_charge_e": 0.82}, "top_over_its_two_ends_eV": {"r²SCAN": [1.24, 1.41]}, "top_over_the_lowest_form_eV": {"r²SCAN": 2.09}}, {"hop": 2, "between_forms": ["one that isn't listed", "one that isn't listed"], "atoms_that_move_A": [["Ru", 2.97]], "Ru_at_the_top": {"height_A": -2.25, "neighbours_A": {"Ru": [2.49, 2.5, 2.52, 2.84, 2.89, 2.9, 2.94], "Mo": [2.53], "Ta": [2.7]}, "next_atom_beyond_those_A": 3.28, "Voronoi_volume_A3": 16.1, "Bader_charge_e": -0.27}, "top_over_the_lowest_form_eV": {"r²SCAN": 2.28}}, {"hop": 3, "between_forms": ["F", "H"], "atoms_that_move_A": [["Ru", 2.66], ["Ru", 2.53]], "Ru_at_the_top": {"height_A": -1.22, "neighbours_A": {"Ru": [2.53, 2.57, 2.6, 2.61, 2.64, 2.66, 2.78, 2.79], "Ta": [2.69, 2.78, 2.84]}, "next_atom_beyond_those_A": 3.53, "Voronoi_volume_A3": 14.1, "Bader_charge_e": -0.42}, "top_over_its_two_ends_eV": {"r²SCAN": [1.29, 1.03]}, "top_over_the_lowest_form_eV": {"r²SCAN": 2.29}}, {"hop": 4, "between_forms": ["one that isn't listed", "one that isn't listed"], "atoms_that_move_A": [["Ru", 2.71], ["Ru", 2.49]], "Ru_at_the_top": {"height_A": -1.02, "neighbours_A": {"Ta": [2.47, 2.55], "Mo": [2.48], "Ru": [2.53, 2.62]}, "next_atom_beyond_those_A": 2.96, "Voronoi_volume_A3": 17.5, "Bader_charge_e": -0.55}, "top_over_the_lowest_form_eV": {"r²SCAN": 2.29}}, {"hop": 5, "between_forms": ["G", "D"], "atoms_that_move_A": [["Mo", 2.53]], "Mo_at_the_top": {"height_A": -2.19, "neighbours_A": {"Ru": [2.42, 2.44, 2.47, 2.55]}, "next_atom_beyond_those_A": 2.82, "Voronoi_volume_A3": 17.5, "Bader_charge_e": 0.79}, "top_over_its_two_ends_eV": {"r²SCAN": [1.28, 1.51]}, "top_over_the_lowest_form_eV": {"r²SCAN": 2.31}}], "lowest_route_along_[2-1-10]": {"hops_in_a_repeat": 8, "repeat_A": {"[2-1-10]": 5.41, "[01-10]": 0.0}, "highest_hop": 3, "migration_barrier_eV": {"r²SCAN": 2.29, "PBEsol": 2.37, "RPBE": 2.11}}, "lowest_route_along_[01-10]": {"hops_in_a_repeat": 16, "repeat_A": {"[2-1-10]": 1.35, "[01-10]": 7.03}, "highest_hop": 5, "migration_barrier_eV": {"r²SCAN": 2.31, "PBEsol": 2.42, "RPBE": 2.18}}}, {"defect": "Mo as an interstitial, or on a site beside an interstitial Ru atom", "not_calculated": "The learned potential put this defect's forms, and any routes that it found, over 1 eV above another's."}], "result": {"in the perfect crystal": {"carried_in_r²SCAN_by": "Mo in place of Ru, with one Ru vacancy", "activation_energy_eV": {"r²SCAN": 5.26, "PBEsol": 5.55, "RPBE": 4.9}}, "along [2-1-10]": {"carried_in_r²SCAN_by": "Mo in place of Ru, with one Ru vacancy", "activation_energy_eV": {"r²SCAN": 3.98, "PBEsol": 4.19, "RPBE": 3.72}}, "along [01-10]": {"carried_in_r²SCAN_by": "Mo in place of Ru, with one Ru vacancy", "activation_energy_eV": {"r²SCAN": 4.0, "PBEsol": 4.24, "RPBE": 3.79}}, "segregation_energy_eV_negative_if_bound": {"r²SCAN": -0.1, "PBEsol": -0.11, "RPBE": -0.1}, "easiest_top_over_the_lowest_state_in_the_perfect_crystal_eV": {"r²SCAN": 3.88, "PBEsol": 4.07, "RPBE": 3.62}, "easiest_direction_less_the_perfect_crystal_eV": {"r²SCAN": -1.28, "PBEsol": -1.37, "RPBE": -1.18}, "agreement": "The methods agree on the sign. In r²SCAN, PBEsol and RPBE the activation energy is lower along the interface. They span 0.19 eV, or 14% of the largest.", "with_the_segregation_energy_counted": {"about": "That difference plus the segregation energy is the change in the activation energy of the flux of Mo, while it's dilute and in equilibrium with the perfect crystal. A strongly bound one soon fills its sites, and then gains less.", "easiest_direction_less_the_perfect_crystal_eV": {"r²SCAN": -1.38, "PBEsol": -1.48, "RPBE": -1.27}, "agreement": "The methods agree on the sign. In r²SCAN, PBEsol and RPBE that flux has a lower activation energy along the interface. They span 0.21 eV, or 14% of the largest."}, "log10_rates": {"about": "The common logarithm of (kT/h) exp(−E/kT), per second, with that activation energy as E. The prefactor is assumed, and entropies and correlation are left out, so it may be off by a few powers of ten.", "at_100_C": {"easiest direction": {"r²SCAN": -40.9, "PBEsol": -43.7, "RPBE": -37.4, "spread": 6.3}, "perfect crystal": {"r²SCAN": -58.2, "PBEsol": -62.1, "RPBE": -53.3, "spread": 8.8}}, "at_400_C": {"easiest direction": {"r²SCAN": -16.7, "PBEsol": -18.2, "RPBE": -14.7, "spread": 3.5}, "perfect crystal": {"r²SCAN": -26.2, "PBEsol": -28.4, "RPBE": -23.5, "spread": 4.9}}}}, "structures": {"of": "Mo in place of Ru, with one Ru vacancy, at the interface, relaxed in r²SCAN", "cell_A": [[-4.0563, 7.0257, 0.0], [-6.7605, -7.0257, 0.0], [-0.5443, -0.341, 24.4468]], "interface_at_z_A": 12.22, "symbols": "Ta Ta Ta Ta Ta Ta Ta Ta Ta Ta Ru Ru Ru Ru Ru Ru Ru Ru Ru Ru Ru Ru Ta Ta Ta Ta Ta Ta Ta Ta Ta Ta Ta Ta Ta Ta Ta Ta Ta Ta Ta Ta Ta Ta Ta Ta Ta Ta Ta Ta Ta Ta Ru Ru Ru Ru Ru Ru Ru Ru Ru Ru Ru Ru Ru Ru Ru Ru Ru Ru Ru Ru Ru Ru Ru Ru Ru Ru Ru Ru Ru Ru Ru Ru Ru Ru Ru Ru Ru Ru Ru Ru Ru Ru Ru Ru Ru Ru Ru Ru Ru Ru Ru Ru Ru Ru Ru Ru Ru Ru Ru Ru Ru Ru Ru Ru Ru Ru Ru Ru Ru Ru Mo", "lowest_form_A": [[0.28, 4.83, 20.45], [-2.08, 3.42, 20.44], [-4.49, 1.96, 20.4], [-1.67, 0.65, 20.43], [-2.71, 6.16, 20.43], [5.69, 4.83, 20.45], [3.33, 3.42, 20.44], [0.92, 1.96, 20.4], [3.74, 0.65, 20.43], [2.7, 6.16, 20.43], [-5.34, 2.44, 22.7], [-1.22, 4.78, 22.73], [-3.85, 0.14, 22.74], [-3.85, 4.68, 22.71], [-1.08, -0.02, 22.76], [-2.58, 2.34, 22.74], [0.06, 2.44, 22.7], [4.19, 4.78, 22.73], [1.56, 0.14, 22.74], [1.56, 4.68, 22.71], [4.32, -0.02, 22.76], [2.82, 2.34, 22.74], [-5.35, -0.16, 13.39], [-1.07, 5.45, 12.99], [-3.52, 4.07, 13.33], [-0.56, 2.64, 13.36], [-2.98, 1.33, 13.39], [-2.57, 6.18, 15.64], [0.33, 4.79, 15.65], [-2.06, 3.37, 15.7], [-4.52, 2.01, 15.74], [-1.51, 0.57, 15.75], [-1.15, 5.49, 18.04], [-3.6, 4.12, 18.06], [-0.6, 2.69, 18.04], [-3.05, 1.3, 18.08], [-5.5, -0.11, 18.06], [0.06, -0.18, 13.37], [4.22, 5.58, 13.4], [1.88, 4.0, 13.36], [4.83, 2.74, 13.36], [2.52, 1.21, 13.35], [2.78, 6.2, 15.74], [5.77, 4.81, 15.72], [3.35, 3.38, 15.73], [0.92, 1.98, 15.71], [3.9, 0.57, 15.73], [4.26, 5.5, 18.07], [1.8, 4.11, 18.06], [4.81, 2.7, 18.06], [2.36, 1.29, 18.06], [-0.08, -0.11, 18.05], [-0.68, 3.53, 0.42], [-2.02, 5.88, 0.42], [-4.71, 1.19, 0.43], [0.7, 5.85, 0.44], [-1.98, 1.17, 0.45], [-3.38, 3.51, 0.42], [-4.73, 2.76, 2.54], [-0.67, 5.09, 2.54], [-3.37, 0.41, 2.54], [-3.37, 5.08, 2.53], [-0.66, 0.4, 2.54], [-2.03, 2.75, 2.53], [-0.68, 3.53, 4.68], [-2.04, 5.88, 4.67], [-4.74, 1.19, 4.68], [0.67, 5.88, 4.7], [-2.04, 1.19, 4.68], [-3.39, 3.53, 4.7], [-4.75, 2.75, 6.84], [-0.69, 5.09, 6.82], [-3.4, 0.41, 6.84], [-3.4, 5.1, 6.82], [-0.71, 0.43, 6.83], [-2.04, 2.77, 6.84], [-0.7, 3.57, 8.97], [-2.02, 5.88, 8.89], [-4.76, 1.18, 8.94], [-2.08, 1.22, 8.95], [-3.4, 3.56, 8.95], [-4.73, 2.7, 11.08], [-3.46, 0.38, 11.09], [-3.34, 5.18, 11.03], [-0.78, 0.49, 11.1], [-2.07, 2.83, 11.14], [4.73, 3.53, 0.43], [3.39, 5.88, 0.43], [0.7, 1.19, 0.43], [6.11, 5.85, 0.43], [3.43, 1.17, 0.45], [2.03, 3.51, 0.42], [0.68, 2.76, 2.54], [4.74, 5.09, 2.53], [2.04, 0.41, 2.54], [2.04, 5.08, 2.54], [4.75, 0.4, 2.54], [3.38, 2.74, 2.54], [4.72, 3.53, 4.69], [3.37, 5.88, 4.68], [0.67, 1.2, 4.68], [6.08, 5.88, 4.68], [3.37, 1.19, 4.68], [2.01, 3.53, 4.69], [0.65, 2.77, 6.85], [4.72, 5.1, 6.82], [2.01, 0.42, 6.83], [2.0, 5.11, 6.85], [4.71, 0.41, 6.84], [3.35, 2.76, 6.84], [4.71, 3.53, 8.93], [3.39, 5.89, 8.94], [0.62, 1.21, 8.93], [6.05, 5.9, 8.92], [3.32, 1.21, 8.94], [1.99, 3.56, 8.96], [0.69, 2.71, 11.11], [4.82, 5.04, 11.05], [1.93, 0.38, 11.02], [2.03, 5.17, 11.13], [4.62, 0.51, 11.14], [3.33, 2.82, 11.11], [0.59, 5.86, 9.03]], "top_of_the_easiest_route_A": [[0.28, 4.83, 20.45], [-2.08, 3.42, 20.44], [-4.49, 1.96, 20.4], [-1.67, 0.65, 20.43], [-2.71, 6.16, 20.43], [5.69, 4.83, 20.45], [3.33, 3.42, 20.44], [0.92, 1.96, 20.4], [3.74, 0.65, 20.43], [2.7, 6.16, 20.43], [-5.34, 2.44, 22.7], [-1.22, 4.78, 22.73], [-3.85, 0.14, 22.74], [-3.85, 4.68, 22.71], [-1.08, -0.02, 22.76], [-2.58, 2.34, 22.74], [0.06, 2.44, 22.7], [4.19, 4.78, 22.73], [1.56, 0.14, 22.74], [1.56, 4.68, 22.71], [4.32, -0.02, 22.76], [2.82, 2.34, 22.74], [-5.64, -0.39, 13.34], [-1.39, 5.2, 13.55], [-3.81, 3.85, 13.42], [-0.7, 2.41, 13.36], [-3.22, 1.16, 13.4], [-2.8, 6.03, 15.76], [0.25, 4.63, 15.76], [-2.19, 3.23, 15.77], [-4.69, 1.86, 15.72], [-1.68, 0.45, 15.74], [-1.23, 5.42, 18.07], [-3.68, 4.04, 18.09], [-0.66, 2.62, 18.05], [-3.13, 1.23, 18.07], [-5.59, -0.18, 18.06], [-0.29, -0.44, 13.39], [3.96, 5.34, 13.37], [1.73, 3.75, 13.34], [4.6, 2.44, 13.37], [2.19, 0.8, 12.42], [2.62, 6.08, 15.74], [5.6, 4.68, 15.76], [3.22, 3.3, 15.76], [0.82, 1.82, 15.64], [3.68, 0.44, 15.64], [4.17, 5.44, 18.08], [1.74, 4.04, 18.08], [4.73, 2.62, 18.06], [2.29, 1.22, 18.05], [-0.16, -0.17, 18.07], [-0.65, 3.55, 0.42], [-1.98, 5.9, 0.43], [-4.68, 1.21, 0.43], [0.73, 5.86, 0.42], [-1.95, 1.19, 0.45], [-3.35, 3.53, 0.41], [-4.68, 2.78, 2.52], [-0.62, 5.12, 2.52], [-3.31, 0.44, 2.53], [-3.31, 5.12, 2.52], [-0.6, 0.43, 2.55], [-1.97, 2.78, 2.54], [-0.61, 3.59, 4.67], [-1.96, 5.92, 4.69], [-4.65, 1.24, 4.67], [0.74, 5.92, 4.67], [-1.95, 1.24, 4.68], [-3.3, 3.58, 4.67], [-4.64, 2.81, 6.8], [-0.62, 5.18, 6.81], [-3.28, 0.47, 6.8], [-3.26, 5.16, 6.82], [-0.59, 0.48, 6.79], [-1.94, 2.83, 6.84], [-0.62, 3.66, 8.96], [-4.61, 1.27, 8.91], [0.7, 5.95, 8.95], [-1.92, 1.26, 8.93], [-3.29, 3.58, 8.94], [-4.64, 2.7, 11.1], [-0.32, 4.98, 11.38], [-3.25, 0.4, 11.04], [-0.43, 0.53, 11.06], [-1.95, 2.79, 11.15], [4.76, 3.55, 0.42], [3.42, 5.9, 0.42], [0.73, 1.21, 0.42], [6.14, 5.86, 0.42], [3.46, 1.19, 0.44], [2.06, 3.53, 0.42], [0.73, 2.79, 2.53], [4.79, 5.12, 2.52], [2.09, 0.44, 2.54], [2.1, 5.12, 2.52], [4.8, 0.43, 2.55], [3.44, 2.78, 2.53], [4.82, 3.58, 4.67], [3.46, 5.92, 4.67], [0.76, 1.25, 4.68], [6.17, 5.91, 4.68], [3.45, 1.24, 4.67], [2.1, 3.59, 4.68], [0.75, 2.86, 6.8], [4.83, 5.16, 6.81], [2.11, 0.45, 6.82], [2.12, 5.18, 6.82], [4.83, 0.47, 6.81], [3.47, 2.86, 6.78], [4.85, 3.6, 8.94], [3.53, 5.93, 8.91], [0.73, 1.33, 8.82], [6.24, 5.97, 8.91], [3.53, 1.37, 8.81], [2.13, 3.63, 8.92], [0.83, 2.77, 11.0], [5.01, 5.09, 11.1], [2.26, -0.32, 10.03], [2.2, 5.19, 11.06], [4.72, 0.52, 11.01], [3.47, 2.9, 11.11], [-3.19, 5.12, 11.09]]}, "notes_on_the_results": {"doubts": ["For Mo in place of Ru, with one Ru vacancy, at the interface: the host can rebuild around it into a structure that is 1.04 eV lower in r²SCAN, at the relaxations' settings. That was set aside, so its forms here are only metastable, and a route through rebuilt ones might have a lower top."]}, "run_times": ["search for forms and paths on the learned potential PET-MAD, 18 runs (95 to 124 atoms): 2 to 3,788 s each on 8 vCPUs (AMD EPYC, Intel Xeon).", "search for forms and paths on the learned potential PET-MAD, 2 runs (123 to 125 atoms): 3,950 to 4,144 s each on 16 vCPUs (AMD EPYC, Intel Xeon).", "force constants on the learned potential PET-MAD, from which DFT's optimiser starts, 19 runs (123 to 124 atoms): 33 to 193 s each on 8 vCPUs (AMD EPYC, Intel Xeon).", "r²SCAN relaxations of forms, paths and saddles in the DFT code, 23 runs (123 to 124 atoms): 16 to 236 s each on one H100.", "r²SCAN single point, with a search for lower electronic states, in the DFT code, 15 runs (123 to 124 atoms): 51 to 71 s each on one H100.", "PBEsol stresses of the perfect crystal, for its lattice, in the DFT code (2 atoms): 13 s on 16 vCPUs (AMD EPYC).", "PBEsol single point, with a search for lower electronic states, in the DFT code, 6 runs (123 to 124 atoms): 23 to 29 s each on one H100.", "RPBE stresses of the perfect crystal, for its lattice, in the DFT code (2 atoms): 13 s on 16 vCPUs (AMD EPYC).", "RPBE single point, with a search for lower electronic states, in the DFT code, 7 runs (123 to 124 atoms): 23 to 32 s each on one H100.", "r²SCAN single point, with a search for lower electronic states, in the DFT code (124 atoms): 48 s on one H200.", "PBEsol single point, with a search for lower electronic states, in the DFT code (124 atoms): 27 s on one H200.", "r²SCAN relaxations of forms, paths and saddles in the DFT code, 18 runs (95 to 96 atoms): 211 to 2,832 s each on 8 vCPUs (AMD EPYC, Intel Xeon).", "r²SCAN single point, with a search for lower electronic states, in the DFT code, 11 runs (95 to 96 atoms): 617 to 3,116 s each on 8 vCPUs (AMD EPYC, Intel Xeon).", "PBEsol single point, with a search for lower electronic states, in the DFT code, 5 runs (95 to 96 atoms): 238 to 910 s each on 8 vCPUs (AMD EPYC, Intel Xeon).", "RPBE single point, with a search for lower electronic states, in the DFT code, 5 runs (95 to 96 atoms): 251 to 1,050 s each on 8 vCPUs (AMD EPYC, Intel Xeon)."]}